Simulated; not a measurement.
{"formula": "K2ReF8", "space_group": "Pnma", "property": "magnetic ordering temperature, exchange couplings and magnons", "method": {"name": "r²SCAN fit to collinear orders' energies, with a classical Monte Carlo", "program": "The DFT code and UppASD 6.0.2", "known_error": "On insulators in our tests, it came within a quarter of the measured ordering temperature for 8 of 17, and was mostly too high."}, "notes": ["These values belong to the calculated collinear order, which may well not be the real one, and another order would have others.", "The couplings are from the energies of collinear orders, with the relaxed crystal held. 15 runs were made, in cells of up to 88 atoms. The k-meshes have 8 to 16 points.", "The model leaves out anisotropy, which can hold a collinear order against a small gain.", "The Curie–Weiss temperature is much rougher than an ordering temperature, and can have the wrong sign where couplings compete.", "A coupling's neighbours are the number of such pairs that an atom of its first site has, on average.", "With the same couplings, quantum spins S would have mean-field and Curie–Weiss temperatures (S + 1)/S times as large as these classical ones.", "The values leave out spin–orbit coupling.", "The remaining notes are on the crystal's structure and ground state.", "The magnetic orders were compared without spin–orbit coupling, which is strong on Re, and can change which is lowest.", "r²SCAN can choose the wrong magnetic order, or give one to a crystal that really has none."], "caution": "Some of these results are doubtful; see the notes after them.", "structure": {"cell": {"a": 8.622, "b": 5.846, "c": 12.44}, "sites": [["K", "4c", 0.0519, 0.25, 0.2103], ["K", "4c", 0.17, 0.25, 0.56], ["Re", "4c", 0.2148, 0.25, 0.8778], ["F", "4c", -0.0022, 0.25, 0.839], ["F", "4c", 0.2657, 0.25, 0.0309], ["F", "8d", 0.1047, 0.549, 0.3872], ["F", "8d", 0.1303, 0.5264, 0.9352], ["F", "8d", 0.2064, 0.0484, 0.7526]], "relaxed_in": "r²SCAN", "starting_structure": "a measured one from the Crystallography Open Database"}, "values": {"curie_temperature_K": null, "mean_field_temperature_K": null, "curie_weiss_temperature_K": -1.4, "model_keeps_the_order": false, "magnon_bandwidth_meV": null, "mean_spins_with_what_they_induce_μB": {"Re": 1.0}, "chief_couplings": [{"pair": "Re–Re", "distance_Å": 5.36, "neighbours": 2, "J_meV": 0.01}, {"pair": "Re–Re", "distance_Å": 5.61, "neighbours": 2, "J_meV": -0.04}, {"pair": "Re–Re", "distance_Å": 5.85, "neighbours": 2, "J_meV": -0.16}, {"pair": "Re–Re", "distance_Å": 6.48, "neighbours": 2, "J_meV": 0.01}, {"pair": "Re–Re", "distance_Å": 6.9, "neighbours": 4, "J_meV": 0.0}]}, "ground_state": {"method": "r²SCAN", "program": "dft", "energy_above_hull_meV_per_atom": 0, "magnetic_order": "ferromagnetic", "kind_of_order_is_decided_in_this_method": false}, "notes_on_the_results": {"notes": ["They are fitted to E = −Σ J e·e over pairs of unit vectors, so a positive J favours parallel spins. There are 7 couplings, out to 8.6 Å, which take in those of longer bonds. Of the couplings, 2 are too small to tell from none, and taken as none. The fit misses the energies by 0.00 meV per spin, where those energies span 0.38 meV per spin. One of the orders lies 0.35 meV per spin below the calculated order.", "All of one atom's couplings add up to: Re −0.35 meV.", "Cooled in UppASD, the model ends in a spiral or canted state, 0.35 meV per spin below this order. In that state the Re–Re pairs at 5.61 Å that are parallel in this order have a mean cosine of −0.06, and the Re–Re pairs at 5.85 Å that are parallel in this order have a mean cosine of −0.99.", "In a classical Monte Carlo (UppASD) the cooled state orders at 0.32 K, against 1.4 K in mean field. Since that state isn't the collinear order that was calculated, neither of its temperatures is given as a value. In one direction its order has next to no stiffness, since its layers or chains are hardly coupled or since couplings cancel, and a lone layer or chain of such spins never quite orders. So the Monte Carlo's figure is only an estimate: the temperature at which the order spreads across the finite sample that was simulated, or across one of its layers. Whether and where the real crystal orders would depend on its anisotropy and on quantum fluctuations, which are left out.", "The remaining notes are on the crystal's structure and ground state.", "The magnetic order is undecided, since the lowest states are too close to rank with confidence.", "The gap depends on the order: in r²SCAN and on the same k-points, another state, with opposed spins and no net moment, has a gap that is 0.07 eV wider.", "Without a U, the gap in r²SCAN of a compound with moments on an open d shell can be several times too narrow."]}, "run_times": {"this_property": ["r²SCAN single point, 15 runs (spin-polarised): from 14 s (44 atoms, 16 k-points) to 30 s (88 atoms, 12 k-points) on 16 vCPUs (AMD EPYC), summing to 6.2 min.", "UppASD, classical Heisenberg Monte Carlo temperature scan with the model's ground state (4 spins and 24 couplings per cell, supercells of some thousands of spins): 64 s on 16 vCPUs (AMD EPYC).", "Together these used 1.9 vCPU-hours."]}}